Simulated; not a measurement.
{"formula": "Nb3SI3Br3Cl", "space_group": "P3m1", "property": "relaxed structure and formation energy", "method": {"name": "r²SCAN+rVV10", "program": "dft", "known_error": "On layered crystals in our tests, it missed measured formation enthalpies by 0.08 eV per atom and volumes by 1.9% on average. Its competing phases and elements may have used any of our builds. Put on one zero, their energies agreed within 0.13 meV per atom in nine of ten, but about one magnetic run in fifty ended in another state."}, "notes": ["A learned potential took the relaxation's first steps, and DFT finished it. No distortion of lower symmetry was looked for, except any that an order of spins or orbitals brings, so the crystal may be unstable against one.", "The values with spin–orbit coupling rest on a further run, with no atom moved. All the others leave it out.", "In our tests the cohesive energies of 22 transition metals missed by 0.4 eV per atom on average, and a compound carries its elements' errors in proportion.", "Our list of phases has no other structure of this formula, so none was compared."], "caution": "Some of these results are doubtful; see the notes after them.", "structure": {"cell": {"a": 7.301, "c": 6.553}, "sites": [["Nb", "3d", 0.1325, 0.8675, 0], ["S", "1a", 0, 0, 0.2601], ["I", "3d", 0.5026, 0.4974, 0.2486], ["Br", "3d", 0.8321, 0.1679, 0.7434], ["Cl", "1b", "1/3", "2/3", 0.8202]], "relaxed_in": "r²SCAN+rVV10", "before_relaxation": {"source": "a calculated one from the Open Quantum Materials Database", "space_group": "P3m1", "cell": {"a": 7.36, "c": 6.88}, "sites": [["Nb", "3d", 0.1329, 0.8671, 0], ["S", "1a", 0, 0, 0.2488], ["I", "3d", 0.5027, 0.4973, 0.2375], ["Br", "3d", 0.8329, 0.1671, 0.7523], ["Cl", "1b", "1/3", "2/3", 0.8309]]}}, "values": {"formation_energy_eV_per_atom": -1.055, "energy_above_hull_meV_per_atom": 32, "cohesive_energy_eV_per_atom": 4.1, "band_gap_eV": 0.91, "gap_is_direct": false, "least_direct_gap_eV": 0.93, "density_g_per_cm3": 5.31, "volume_Å3_per_atom": 27.5, "magnetic_order": "none", "formation_energy_with_spin_orbit_eV_per_atom": -1.048, "band_gap_with_spin_orbit_eV": 0.82, "least_direct_gap_with_spin_orbit_eV": 0.82, "dimensions_of_bonding": 2, "is_polar": true, "nearest_neighbours_Å": {"Nb–S": 2.39, "Nb–Br": 2.57, "Nb–Cl": 2.8, "Nb–I": 2.87}, "neighbours": {"Nb": "1 S at 2.39 Å, 2 Br at 2.57 Å, 1 Cl at 2.80 Å, 2 I at 2.87 Å and 2 Nb at 2.90 Å [NbSBr₂ClI₂ octahedron, uneven bonds, angles 77 to 107°]", "S": "3 Nb at 2.39 Å", "I": "2 Nb at 2.87 Å (100° apart)", "Br": "2 Nb at 2.57 Å (69° apart)", "Cl": "3 Nb at 2.80 Å"}, "lowest_mixture_of_other_formulas": [{"formula": "Nb3SI4Br3", "space_group": "P3m1", "share_of_atoms": 0.75, "formation_energy_eV_per_atom": -0.961, "structure_is_from": "OQMD"}, {"formula": "Nb3SBrCl6", "space_group": "P3m1", "share_of_atoms": 0.167, "formation_energy_eV_per_atom": -1.595, "structure_is_from": "OQMD"}, {"formula": "Nb3SBr7", "space_group": "P3m1", "share_of_atoms": 0.083, "formation_energy_eV_per_atom": -1.196, "structure_is_from": "the Materials Project"}], "energy_above_that_mixture_meV_per_atom": 32}, "notes_on_the_results": {"notes": ["The hull is built from a list of measured and predicted phases of these elements, in the same method. Most of those were relaxed by a learned potential and then loosely by DFT, which in a few left the potential's cell as it was. Where a further search of such a phase's structure and magnetic order ended lower and lowers the hull, that result counts.", "Through its 1 S, 2 I, 2 Br and 1 Cl, Nb shares edges with 4 Nb.", "The strongest bonds, judged by their lengths, form layers, and the shortest contact between those is S–Br at 3.81 Å.", "The formation energy is relative to bcc Nb, orthorhombic S₈, solid I₂, solid Br₂ and Cl₂ molecules.", "No lower state came from starting with parallel or opposed spins.", "The band gap is indirect, from a point near k = (0.12, 0.12, 0) to Γ. At their nearest, the two edges' k-points lie 0.21 Å⁻¹ apart. The least direct gap lies at Γ. Here k is in the reciprocal axes of the conventional cell.", "At its size, the gap in r²SCAN+rVV10 is typically 20 to 40% too narrow, by our tests, and can be under half the real one."]}, "run_times": {"relaxation_and_ground_state": ["The learned potential PET-MAD, first guess at the structure, which DFT may not use (11 atoms): 7 s on 4 vCPUs (AMD EPYC).", "r²SCAN+rVV10 single point, 5 runs (11 atoms): from 8 s (48 k-points, light settings) to 16 s (48 k-points, spin-polarised, light settings) on 4 vCPUs, summing to 58 s.", "r²SCAN+rVV10 relaxation, 2 runs (11 atoms): 10 s (150 k-points, 2 steps) and 12 s (80 k-points, 8 steps) on 16 vCPUs (Intel Xeon).", "r²SCAN+rVV10 single point with band energies (11 atoms, 5×5×5 k-mesh, bands at 75 k-points): 11 s on 16 vCPUs (Intel Xeon).", "r²SCAN+rVV10 single point with band energies (11 atoms, 5×5×5 k-mesh, bands at 12 k-points): 14 s on 4 vCPUs (Intel Xeon).", "r²SCAN+rVV10+SOC single point with band energies (11 atoms, 48 k-points, bands at 8 k-points): 16 s on 16 vCPUs (Intel Xeon).", "Together these used 18 vCPU-minutes."]}}